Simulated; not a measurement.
{"material": "amorphous Hf₄₄Al₃₀Ta₂₆ oxide", "family": "amorphous high-κ oxides", "design": {"base": "Hf", "second": "Al", "second_percent": 30, "third": "Ta", "third_percent": 26, "fourth": null, "fourth_percent": 0, "nitrogen": 0}, "nominal_atomic_percent": {"Al": 10.07, "Hf": 14.77, "O": 66.44, "Ta": 8.72}, "method": "One cell of this glass, which learned potentials quenched from the melt and DFT then relaxed. One cell's values scatter about the glass's. Springs kept the hot anions from pairing. So fast a quench leaves more disorder than a real glass has, and the composition may really crystallise or unmix. VASP then calculated the cells in r²SCAN+rVV10 at one k-point, without spin. A cell counts as relaxed if no force is over 0.15 eV/Å. A learned potential proposes how the ions follow a strain or a field, and directions in which it slides are pinned. That can leave one cell's modulus a fifth too high. The moduli are Voigt's averages, an upper bound. Neighbours are counted within 1.32 times the cation's usual distance to its three nearest anions, and their means are over the cations. The mean bond length averages each kind of bond's median. The formation energy is from the elements' crystals and molecules, whose runs had their own cutoff and k-meshes, with no correction. The electrons' responses are plain r²SCAN's. The spectrum is of independent electrons on a finer mesh, with the empty bands raised by HSE06's shift. Tauc's line is fitted where α is 30,000 to 200,000 per cm, and no gap is given where it ends well below the cells' lowest transitions. The index is at 633 nm, from ε∞ in a finite field, with that spectrum's dispersion.", "check_against_measurements": {"summary": "Against measurements on dense films and bulk glasses of oxides and oxynitrides, this method's mean error, and its root-mean-square error in a change, were: density 1% low and 5% (45 cases); Young's modulus 18% low and 21% (29 cases); index 1% high and 3% (34 cases); dielectric constant κ 3% low and 37% (76 cases); Tauc gap 13% low and 23% (31 cases, and 1 with no value). Over amorphous materials of all sorts, they were 1% high and 2% for 50 bond lengths, and 1% high and 13% for 53 coordination numbers. No formation energy or thermal conductivity was compared.", "properties": {"density": {"bar": "met", "least_change_taken_as_resolved": "12%"}, "Young's modulus": {"bar": "missed, with an error in a change of 21% (23% among films), against a bar of 11% and 64% for predicting no change", "least_change_taken_as_resolved": "26%"}, "refractive index": {"bar": "missed, with an error in a change of 4.1% among films, against a bar of 3.5% and 19% for predicting no change", "least_change_taken_as_resolved": "7%"}, "dielectric constant κ": {"bar": "missed, with an error in a change of 37% (45% among films), against a bar of 15% and 90% for predicting no change", "least_change_taken_as_resolved": "57%"}, "Tauc gap": {"bar": "missed, with an error in a change of 23%, against a bar of 9% and 39% for predicting no change", "least_change_taken_as_resolved": "26%"}, "mean bond length": {"bar": "missed, with an error in a change of 2.7% among films, against a bar of 2% and 22% for predicting no change", "least_change_taken_as_resolved": "4%"}, "mean coordination number": {"bar": "missed, with an error in a change of 13% (15% among films), against a bar of 10% and 69% for predicting no change", "least_change_taken_as_resolved": "17%"}}}, "atoms_in_the_cell": {"Al": 10, "Hf": 15, "O": 65, "Ta": 8}, "density_g_per_cm3": 7.726, "youngs_modulus_gpa": 158.727, "mean_coordination": 5.879, "mean_bond_length_angstrom": 2.013, "formation_energy_ev_per_atom": -3.407, "static_dielectric_constant": 15.68, "refractive_index": 2.026, "tauc_gap_ev": 4.845, "bulk_modulus_gpa": 140.171, "shear_modulus_gpa": 60.524, "electronic_dielectric_constant": 3.982, "hse06_gap_between_levels_at_gamma_ev": 4.61, "failures": [], "structure_from_the_learned_potential": {"cubic_cell_side_angstrom": 10.565, "positions_angstrom": {"Al": [[9.412, 1.658, 5.235], [3.541, 4.56, 1.606], [4.172, 1.813, 0.29], [8.881, 5.694, 4.291], [7.861, 6.944, 1.657], [7.066, 0.425, 3.747], [9.404, 0.653, 7.75], [4.709, 1.998, 5.002], [7.278, 5.127, 9.786], [9.231, 8.619, 4.136]], "Hf": [[1.873, 8.754, 2.607], [9.009, 4.054, 7.197], [8.456, 9.634, 9.882], [8.596, 2.268, 10.542], [0.767, 3.495, 9.56], [10.263, 0.919, 2.321], [1.43, 0.28, 10.287], [10.563, 4.999, 1.717], [6.492, 9.424, 6.166], [6.151, 5.711, 6.836], [4.753, 7.029, 3.632], [3.075, 8.53, 5.854], [6.545, 2.098, 7.881], [3.27, 2.165, 8.046], [8.977, 7.467, 7.337]], "O": [[0.252, 5.019, 7.85], [8.541, 5.726, 5.993], [3.939, 8.697, 2.246], [7.747, 9.526, 4.58], [8.869, 0.329, 0.909], [10.295, 9.472, 3.024], [8.308, 5.678, 8.439], [2.066, 4.238, 2.564], [1.948, 4.542, 5.532], [7.08, 5.439, 0.946], [2.914, 2.084, 4.652], [2.836, 7.393, 4.108], [5.659, 2.891, 3.832], [6.948, 3.867, 6.882], [10.356, 0.423, 6.192], [10.549, 5.264, 3.816], [6.226, 7.652, 2.393], [3.276, 10.543, 6.35], [6.947, 7.581, 6.945], [4.972, 1.806, 9.265], [1.173, 5.162, 0.085], [3.734, 5.576, 0.178], [9.851, 7.905, 9.257], [5.843, 0.606, 5.011], [4.163, 0.05, 0.455], [7.29, 2.641, 1.442], [8.378, 9.483, 7.676], [9.78, 8.007, 5.665], [5.002, 8.491, 5.189], [7.592, 8.345, 0.612], [7.994, 0.975, 9.049], [1.577, 1.901, 7.112], [8.231, 1.671, 6.637], [8.604, 1.263, 3.722], [2.082, 6.808, 9.046], [8.633, 7.15, 3.311], [4.561, 8.204, 10.251], [4.793, 5.266, 2.61], [5.808, 5.837, 8.992], [1.224, 6.983, 1.807], [1.543, 0.207, 1.808], [7.247, 3.383, 9.363], [1.462, 8.845, 0.239], [9.86, 2.608, 8.448], [4.172, 8.437, 7.864], [5.553, 5.875, 5.036], [0.57, 1.6, 4.173], [4.759, 2.496, 6.727], [10.344, 3.11, 2.556], [10.392, 10.496, 9.112], [9.546, 6.556, 0.883], [9.554, 4.053, 0.109], [7.789, 4.646, 3.399], [3.969, 5.874, 7.344], [5.771, 0.054, 7.63], [1.695, 7.277, 6.589], [0.161, 1.864, 0.308], [2.521, 3.999, 8.414], [6.277, 10.542, 2.276], [6.324, 9.918, 10.032], [2.871, 0.138, 8.8], [9.969, 3.356, 5.487], [1.85, 9.635, 4.567], [4.543, 3.13, 1.316], [2.501, 2.204, 10.15]], "Ta": [[0.673, 7.171, 10.412], [6.365, 3.921, 2.452], [1.991, 5.523, 7.125], [1.028, 3.582, 4.095], [1.737, 0.77, 5.585], [4.623, 9.903, 9.045], [4.053, 6.633, 9.284], [5.632, 9.159, 1.264]]}}, "structure_relaxed_by_dft": {"cubic_cell_side_angstrom": 10.532, "positions_angstrom": {"Al": [[9.395, 1.654, 5.214], [3.518, 4.563, 1.592], [4.161, 1.806, 0.3], [8.854, 5.684, 4.284], [7.823, 6.921, 1.647], [7.04, 0.45, 3.741], [9.388, 0.662, 7.732], [4.694, 2.0, 4.986], [7.261, 5.1, 9.751], [9.201, 8.593, 4.109]], "Hf": [[1.855, 8.718, 2.603], [8.968, 4.023, 7.18], [8.426, 9.601, 9.846], [8.565, 2.246, 10.49], [0.762, 3.48, 9.524], [10.235, 0.934, 2.31], [1.434, 0.274, 10.27], [10.503, 4.977, 1.715], [6.498, 9.388, 6.149], [6.14, 5.685, 6.801], [4.725, 7.017, 3.625], [3.061, 8.494, 5.851], [6.519, 2.077, 7.832], [3.26, 2.173, 8.037], [8.959, 7.438, 7.311]], "O": [[0.247, 4.974, 7.839], [8.507, 5.702, 5.983], [3.925, 8.662, 2.246], [7.722, 9.5, 4.543], [8.845, 0.321, 0.899], [10.27, 9.438, 3.003], [8.279, 5.665, 8.409], [2.055, 4.219, 2.55], [1.954, 4.523, 5.523], [7.041, 5.419, 0.939], [2.913, 2.061, 4.627], [2.807, 7.357, 4.105], [5.651, 2.88, 3.818], [6.922, 3.835, 6.828], [10.331, 0.417, 6.172], [10.517, 5.248, 3.815], [6.216, 7.624, 2.396], [3.262, 10.493, 6.362], [6.926, 7.551, 6.923], [4.962, 1.776, 9.24], [1.169, 5.13, 0.092], [3.713, 5.604, 0.193], [9.824, 7.876, 9.226], [5.83, 0.616, 5.019], [4.132, 0.047, 0.458], [7.247, 2.632, 1.408], [8.351, 9.449, 7.636], [9.746, 7.972, 5.629], [4.986, 8.46, 5.18], [7.543, 8.31, 0.592], [7.961, 0.954, 9.008], [1.576, 1.909, 7.1], [8.205, 1.652, 6.604], [8.58, 1.273, 3.704], [2.071, 6.779, 9.008], [8.605, 7.125, 3.291], [4.57, 8.187, 10.225], [4.771, 5.256, 2.602], [5.786, 5.794, 8.957], [1.202, 6.937, 1.811], [1.551, 0.221, 1.819], [7.235, 3.366, 9.295], [1.467, 8.811, 0.268], [9.823, 2.559, 8.416], [4.136, 8.394, 7.853], [5.569, 5.857, 4.996], [0.562, 1.606, 4.17], [4.73, 2.503, 6.705], [10.292, 3.093, 2.539], [10.365, 10.451, 9.09], [9.497, 6.533, 0.871], [9.508, 4.043, 0.077], [7.802, 4.623, 3.368], [3.955, 5.876, 7.286], [5.751, 0.042, 7.6], [1.648, 7.262, 6.572], [0.167, 1.864, 0.314], [2.539, 4.012, 8.41], [6.249, 10.531, 2.279], [6.308, 9.923, 10.021], [2.855, 0.142, 8.787], [9.938, 3.351, 5.479], [1.854, 9.606, 4.544], [4.532, 3.144, 1.294], [2.496, 2.206, 10.124]], "Ta": [[0.677, 7.136, 10.387], [6.346, 3.924, 2.434], [1.982, 5.514, 7.115], [1.032, 3.579, 4.09], [1.734, 0.756, 5.573], [4.613, 9.884, 9.028], [4.054, 6.628, 9.24], [5.622, 9.129, 1.275]]}}, "run_times": ["melt and quench on the learned potential PET-MAD-S 1.6 (with VASP's single points, to correct its pressure), 6 runs (96 to 104 atoms): 3,065 to 10,351 s each on 4 vCPUs (AMD EPYC, Intel Xeon).", "r²SCAN+rVV10 relaxation in VASP, 6 runs (96 to 104 atoms): 312 to 740 s each on 16 vCPUs (AMD EPYC, Intel Xeon).", "r²SCAN response to a field in VASP, 4 runs (96 to 104 atoms): 1,265 to 1,952 s each on 16 vCPUs (AMD EPYC).", "r²SCAN+rVV10 force constants in VASP, 4 runs (96 to 104 atoms): 544 to 1,479 s each on 16 vCPUs (AMD EPYC).", "r²SCAN+rVV10 elastic constants in VASP, 5 runs (96 to 104 atoms): 825 to 1,589 s each on 16 vCPUs (AMD EPYC, Intel Xeon).", "HSE06 levels in VASP, 4 runs (96 to 104 atoms): 156 to 226 s each on 16 vCPUs (AMD EPYC, Intel Xeon).", "r²SCAN optical spectrum in VASP, 4 runs (96 to 104 atoms): 437 to 869 s each on 16 vCPUs (AMD EPYC).", "r²SCAN+rVV10 elastic constants in VASP, with no result: 1,904 s on 16 vCPUs (AMD EPYC)."]}